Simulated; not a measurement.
{"film": "amorphous In–Ga–Sn oxide (In:Ga:Sn = 4:1:1)", "defect": "one added H", "series": "Added H atoms in amorphous In–Ga–Sn oxide (In:Ga:Sn = 4:1:1), from site to site", "method": "Plane-wave PAW DFT in our DFT code, at the one k-point (¼, ¼, ¼) and at the film's own fixed lattice. r²SCAN found the structures, with the middle of a smooth cutoff at 330 eV in the searches and then at 540 eV. HSE06, DD-PBE0 and HISS are single points at those structures, at 510 eV. DD-PBE0 has 1/ε∞ = 0.254 of exact exchange, by the film's calculated ε∞, and HISS is a double range-separated hybrid. An even number of electrons was relaxed without spin, and then tested for a lower magnetic state in r²SCAN, but in the hybrids only at saddles with a narrow gap. \"HSE06, relaxed\" is no single point, but has each structure converged again in HSE06. At each charge DFT relaxed starting structures about the site, and for a full shell that stayed there a learned potential proposed more. The lowest form at the site was taken, which needn't be the lowest in the cell. Where hops were searched, it then settled, step by step, into any lower minimum that it reaches with its electrons kept, either over less than 0.2 eV or, if that minimum is no hop away, by a way no higher than its lowest hop. Values are for the settled form unless they say otherwise. H was searched throughout one sphere, of radius 3.5 Å about an O, so its forms lie at different places. At +1 it's a hydroxyl. At −1 it was searched as H⁻ on metal, and separately as a hydroxyl beside two electrons that metals trap within 4.2 Å of the H, and a level takes the lower of those in each method unless it says otherwise. That second search mostly began by drawing two metals together as the O between them made way, or by making room for a lone pair on any Sn, Sb or Ge. It had no learned potential, hops or settling, so how fast its form arises is unknown, and charge 0 wasn't started from it. A formation energy has the Fermi level at the conduction edge, counts O from ½O₂ and H from ½H₂ at rest, and has Kumagai and Oba's correction for a charge's images. A level (q/q′) is the Fermi level at which those charges tie. Levels are counted from the same method's conduction edge in the perfect cell, with its atoms at rest, so a negative one is in the gap and a positive one in the band. That edge is at Γ, from a 2×2×2 mesh. Electrons that spread over more than a quarter of the atoms are the band's, and give no value. Atoms' shares and charges, lengths and harmonic wavenumbers are r²SCAN's. A free energy adds the ideal gas and three modes for each atom that comes or goes, and no other change in the film's vibrations or edges. To see whether the glass itself had relaxed, each full shell's form was undone, with any missing O put back in the best of up to 25 holes. A form one hop away wasn't, and may include such a gain. It's the end of one of the lowest few hops, and others may end lower. A metal counts as bonded to O and to H within 2.65 and 2.45 Å for In, 2.35 and 2.2 Å for Ga and 2.6 and 2.35 Å for Sn. A bond to O is broken or made if it passes that by 0.15 Å on both sides. Coordinates are in Å from the O, the vacant site, the H or the middle of two H.", "film's_making": "The film is modelled by 6 cubic and periodic cells of 155 atoms, with no surface and no hydrogen of their own. They're fully oxidised (In at +3, Ga at +3, Sn at +4), so no cation dopes them, and they have no carriers. A learned potential cooled each from a melt, at 30 K/ps from 1,900 to 700 K, at no pressure. Its cations began mixed at random, and cells so small can't show whether they would separate. r²SCAN relaxed the cells to zero pressure, though a cube keeps a shear stress, mostly of 1 to 2 GPa, and aged them: it put a vacancy (neutral, and +2) or a proton at each O, or a hydride beside each metal atom, relaxed, undid that and relaxed again, and kept forms that were over 0.04 eV lower with no O–O or metal–metal bond. A wider search can still find lower ones. A sputtered or ALD film isn't made so, and its structure may differ.", "known_errors": "A random sample of defects was repeated, across some tens of amorphous oxides of In or Sn with various other cations. At the same structures, 34 r²SCAN levels differed in VASP by 0.03 eV, and 70 formation energies by 0.05 (root mean squares; 2 and 4% of the gap). From each method's conduction edge, 136 levels lay on average 0.53 eV higher in r²SCAN than in the RPA with G₀W₀'s edge, and 0.38 higher in HSE06 (20 and 14% of G₀W₀'s gap). DD-PBE0's and HISS's differed from the RPA's by 2 and 4% of it (root mean squares), though their gaps are 19 and 23% wider. None of those was a one-electron level, or that of a hydroxyl's own search. At 16 sites in ten oxides with other cations than In, Ga and Zn, about 50% more starts were added to r²SCAN's search for a hydroxyl at −1. Fourteen kept their energy within 0.05 eV. One came out 0.09 eV higher, and one 0.74 lower, which lowers its level by about a third of r²SCAN's gap. The following tests are of the same methods in amorphous In–Ga–Zn oxides. At 34 sites r²SCAN's search was repeated with twice the effort and another seed. Of their 60 forms, 49 kept their energy within 0.05 eV. Seven came out lower, by up to 0.4 eV (about 30% of r²SCAN's gap), and four higher, by up to 0.75. Forms in five compositions were relaxed again in cells eight times as large, in r²SCAN at the lower cutoff and with no new search. Some bare vacancies then gave their electrons to the band, and fell by 0.4 to 1.5 eV (30% of r²SCAN's gap or more), so the small cell can hold forms that a film wouldn't. They were all three neutral ones whose filled level lay within 0.3 eV of the conduction edge, three of 13 from there to 0.7, and seven of nine at +1 within 0.6, but none of 13 deeper forms. With electrons kept at the defect, 39 levels moved by 0.05 eV (root mean square; 4% of that gap), and 81 formation energies by 0.06, but 20 others, in which more than five atoms move over 0.5 Å, by 0.18 (15%). Those tests were made before the hydroxyl was searched at −1. With about twice the starts its energy stayed within 0.05 eV at 17 of 24 sites, fell at six, by up to 0.3 eV (about 25% of r²SCAN's gap), and rose at one, by 0.4. A site then also starts from the whole cell's other minima, which lowered about one in eight, by a median of 0.3 eV and up to 1.2. Others may be missed by as much. In cells eight times as large, 20 forms with two electrons trapped beside one H were relaxed again too. Five of the nine whose filled level lay over r²SCAN's conduction edge or within 0.3 eV of it gave them to the band, but none of 11 deeper ones. With their electrons kept, their levels moved by 0.05 eV (root mean square; 3% of r²SCAN's gap). With the hydroxyl, 13 r²SCAN levels differed in VASP by 0.02 eV (2% of the gap), and 11 lay on average 0.57 eV over the RPA's, HSE06's 0.36 over, DD-PBE0's 0.04 under and HISS's 0.06 over (19, 12, 1 and 2% of G₀W₀'s gap). The correction for images puts its whole charge at the H, which by a model of two point charges lowers its level by about 0.02 eV.", "lab_check": "Nothing that this method gives for defects in this film has been checked against measurements. Against six measured amorphous oxides with Sn or Mg, HSE06's gaps were on average 31% too narrow, and HISS's and DD-PBE0's 12 and 15% off (root mean squares). What follows is of the same method in oxides of In, Ga and Zn alone. We found no measured thermodynamic level or formation energy of this defect in an amorphous film, so those and their trends with composition are unchecked. r²SCAN and HSE06 make H a shallow donor in crystalline ZnO, In₂O₃ and β-Ga₂O₃, as H or muonium is observed to be, while DD-PBE0 and HISS put its (+1/−1) level 0.3 eV under β-Ga₂O₃'s conduction edge. In dense amorphous InGaZnO₄ each method makes the lowest H⁺ stabler than the lowest H⁻ up to the conduction edge, in all eight cells, and in HSE06 no neutral atom was stable at any of 58 sites, as measured carriers and muons imply. A hydroxyl beside two trapped electrons, which was searched after that check, is stabler than the cell's lowest H⁺ at the edge in one of them in DD-PBE0 and HISS, and in none in r²SCAN or HSE06. With no bar set, H⁻'s filled level there (at the 50 or so sites where it stood out from the valence band) was on average 27% shallower in HSE06 than a measured state that grows with H but may be OH's, and 3 to 6% deeper in HISS and DD-PBE0. Five of hydrogen's harmonic wavenumbers in crystalline ZnO and In₂O₃ were 5.3% from measured ones in r²SCAN (root mean square, with the stretches' anharmonicity taken out), which just misses our bar of 5%. HSE06's gap of amorphous InGaZnO₄ is 21% under measured ones, and DD-PBE0's and HISS's are 8 to 9% over.", "cell": {"atoms": "In40 Ga10 Sn10 O95", "side_Å": 12.5, "film's_density_g/cm³": 6.61}, "site": "cell 3, site 104, an O that was chosen at random, apart from its cell's others", "cell's_gap_eV": {"r²SCAN": 1.24, "HSE06": 2.2, "DD-PBE0": 2.93, "HISS": 3.17, "HSE06, relaxed": 2.28}, "calculated_static_permittivity_in_the_correction": 15.8, "charges": [{"charge": "+1", "starting_structures": "57, of which 12 went to another place or bonding", "hydrogen_is": "a hydroxyl", "hydrogen": [{"nearest_O_Å": 1.054, "next_O_Å": 1.4, "between_those_O_Å": 2.44, "nearest_O's_metals": "In at 2.14 Å (6 O), In at 2.25 Å (6 O), In at 2.31 Å (6 O)", "Bader_charge_e": 0.63}], "from_the_chosen_site_Å": 2.67, "film's_change": {"furthest_move": "O by 0.92 Å", "move_over_0.5_Å": "1 O and 1 In", "bonds_broken": "1 In–O and 1 Ga–O", "bonds_made": "1 Sn–O"}, "atoms_within_3.5_Å_xyz": "H 0.00 0.00 0.00; O 0.35 -0.91 0.40; O -0.32 1.16 -0.71; In 0.57 -1.66 -1.72; In -1.27 -1.62 1.61; In 2.00 -0.04 1.74; O -2.18 0.44 1.53; O 0.47 1.51 2.27; Sn -2.28 1.62 -0.45; In 0.61 2.75 0.45; O 1.48 0.11 -2.57; O -2.77 -0.21 -1.16; O 2.45 1.81 0.55; In 0.03 1.96 -2.66", "H's_wavenumbers_cm⁻¹": [2119, 1286, 1236], "formation_energy_eV": {"r²SCAN": -1.17, "HSE06": -1.18, "DD-PBE0": -0.87, "HISS": -0.93}, "of_which_the_images'_correction_in_r²SCAN_eV": 0.07, "to_add_for_a_free_energy_eV": {"for its H, against 0.05 bar of H₂": {"100 °C": 0.41}}}, {"charge": "0", "searched_without": "any start from the hydroxyl beside trapped electrons, which with one electron may be a form too, and the lowest", "starting_structures": "2, of which 2 gave electrons to the conduction band", "no_form": "r²SCAN found none here, and the hybrids weren't tried."}, {"charge": "−1", "searched_as": "H⁻ on metal", "starting_structures": "45, of which 5 went to another place or bonding and 17 gave electrons to the conduction band", "hydrogen_is": "H on metal", "hydrogen": [{"nearest_O_Å": 2.321, "its_metals": "In at 1.79 Å (5 O), In at 2.04 Å (4 O)", "Bader_charge_e": -0.36}], "from_the_chosen_site_Å": 3.36, "film's_change": {"furthest_move": "O by 0.59 Å", "move_over_0.5_Å": "1 O and 1 In", "bonds_broken": "3 In–O"}, "atoms_within_3.5_Å_xyz": "H 0.00 0.00 0.00; In 1.76 0.25 -0.20; In -0.10 -0.86 1.85; O -0.83 -0.61 -2.08; O -2.08 1.26 -0.03; O 0.26 -2.41 0.33; O 1.60 0.29 1.92; O 0.55 2.47 0.39; Ga -0.75 -2.29 -1.25; O -2.10 -1.03 2.04; O 2.01 -0.79 -2.42; In -2.33 0.93 -2.07; O 2.98 -1.52 0.02; Sn -1.40 2.98 0.72; O 2.60 1.77 -1.38", "H's_wavenumbers_cm⁻¹": [1531, 953, 797], "highest_filled_Kohn–Sham_level_with_over_8%_on_H,_where_near_or_over_the_valence_edge_eV": {"r²SCAN": -0.73, "HSE06": -1.53, "DD-PBE0": -2.25, "HISS": -2.34, "HSE06, relaxed": -1.65}, "formation_energy_eV": {"r²SCAN": 1.85, "HSE06": 1.54, "DD-PBE0": 1.2, "HISS": 0.9, "HSE06, relaxed": 1.5}, "of_which_the_images'_correction_in_r²SCAN_eV": 0.09, "a_lower_form_one_hop_away": {"hop": "H moves among the metals", "barrier_in_r²SCAN_eV": 0.59, "formation_energy_eV": {"r²SCAN": 1.46, "HSE06": 1.41, "DD-PBE0": 1.08, "HISS": 1.01, "HSE06, relaxed": 1.34}}, "to_add_for_a_free_energy_eV": {"for its H, against 0.05 bar of H₂": {"100 °C": 0.32}}}, {"charge": "−1", "searched_as": "a hydroxyl beside two trapped electrons", "starting_structures": "115, of which 91 gave electrons to the conduction band, 3 went to another place or bonding and 1 trapped their charge elsewhere in the film", "hydrogen_is": "a hydroxyl", "hydrogen": [{"nearest_O_Å": 1.053, "next_O_Å": 1.38, "between_those_O_Å": 2.42, "nearest_O's_metals": "In at 2.17 Å (6 O), In at 2.26 Å (6 O), In at 2.26 Å (6 O)", "Bader_charge_e": 0.63}], "trapped_electrons": {"of_the_highest_filled_level": "Sn with 4 O has 24% (and gains 0.82 e)"}, "from_the_chosen_site_Å": 2.61, "film's_change": {"furthest_move": "O by 1.32 Å", "move_over_0.5_Å": "2 O and 1 Ga", "bonds_broken": "2 In–O, 2 Ga–O and 2 Sn–O", "bonds_made": "2 In–O and 1 Ga–O"}, "atoms_within_3.5_Å_xyz": "H 0.00 0.00 0.00; O 0.40 -0.89 0.40; O -0.37 1.09 -0.75; In 0.72 -1.58 -1.72; In -1.38 -2.00 0.95; In 0.58 2.54 0.57; O -2.22 0.01 1.48; In 1.78 -0.15 2.04; O 0.35 1.50 2.47; O 2.43 1.52 0.64; Sn -2.40 1.71 -0.65; O 1.65 0.18 -2.54; In 0.05 1.96 -2.64; O -2.66 -1.61 -1.09; O -0.43 -3.26 -0.72", "H's_wavenumbers_cm⁻¹": [2110, 1288, 1178], "trapped_electrons'_Kohn–Sham_level_eV": {"r²SCAN": 0.25, "HSE06": -0.11, "DD-PBE0": -0.74, "HISS": -0.44, "HSE06, relaxed": -0.37}, "formation_energy_eV": {"r²SCAN": 0.92, "HSE06": 0.77, "DD-PBE0": 0.47, "HISS": 0.55, "HSE06, relaxed": 0.71}, "of_which_the_images'_correction_in_r²SCAN_eV": 0.05, "to_add_for_a_free_energy_eV": {"for its H, against 0.05 bar of H₂": {"100 °C": 0.4}}, "relaxed_at_+1,_in_r²SCAN_at_the_lower_cutoff": {"over_the_form_given_at_+1_eV": 1.07, "film's_furthest_atom_from_its_first_place_Å": 1.19}}], "level_(+1/−1)_from_the_conduction_edge_eV": {"r²SCAN": 1.04, "HSE06": 0.98, "DD-PBE0": 0.67, "HISS": 0.74}, "that_level_with_each_form_at_−1_eV": {"searched as H⁻ on metal": {"r²SCAN": 1.51, "HSE06": 1.36, "DD-PBE0": 1.04, "HISS": 0.92}, "searched as a hydroxyl beside two trapped electrons": {"r²SCAN": 1.04, "HSE06": 0.98, "DD-PBE0": 0.67, "HISS": 0.74}}, "that_level_with_the_lower_forms_one_hop_away_eV": {"r²SCAN": 1.04, "HSE06": 0.98, "DD-PBE0": 0.67, "HISS": 0.74}, "stable_charge_at_the_conduction_edge,_before_any_hop": {"r²SCAN": "+1", "HSE06": "+1", "DD-PBE0": "+1", "HISS": "+1"}, "those_methods_agree_on_it": true, "notes": ["At charge +1, relaxing in HSE06 led to another structure, with a move of 0.6 Å, so that has no value.", "In the second form at −1, in r²SCAN and HSE06, the highest filled level lies over the conduction edge or within 0.3 eV of it, so in a larger cell the band may take its electrons.", "In the second form at −1, the film doesn't go back once the defect is undone, but in r²SCAN stays 1.05 eV over where it began."], "note_on_the_runs": "A run of rough relaxations has up to four, with the time of all and the steps of the longest.", "run_times": ["rough r²SCAN relaxations of a search, in our DFT code, 64 runs (155 to 156 atoms): 56 to 2,816 s each on 4 vCPUs (AMD EPYC, Intel Xeon).", "relaxations with a learned potential, and not DFT, 2 runs (156 atoms): 5 to 7 s each on one shared H100.", "r²SCAN relaxation and single point, in our DFT code, 6 runs (155 to 156 atoms): 149 to 356 s each on 8 vCPUs (AMD EPYC, Intel Xeon).", "single points in HSE06, DD-PBE0, HISS, with the search for lower states, in our DFT code, 4 runs (155 to 156 atoms): 38 to 66 s each on one H100.", "HSE06 relaxation and single point, in our DFT code, 4 runs (155 to 156 atoms): 23 to 29 s each on one H100.", "r²SCAN force constants by finite differences, in our DFT code, 3 runs (156 atoms): 173 to 673 s each on 8 vCPUs (AMD EPYC, Intel Xeon).", "the molecule H₂ in each method, in our DFT code (2 atoms): 42 s on one H200.", "single points in r²SCAN, HSE06, DD-PBE0, HISS, with the search for lower states, in our DFT code (155 atoms): 107 s on one H100.", "single points in HSE06, with the search for lower states, in our DFT code (155 atoms): 37 s on one H100."]}